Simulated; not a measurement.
{"formula": "C28H28O2P2", "space_group": "P-1", "property": "refractive index and optical absorption", "method": {"name": "r²SCAN+rVV10 by independent particles, moved to HSE06's gap, without excitons, local fields, phonons or spin–orbit coupling", "program": "dft", "known_error": "In our tests on three crystals of molecules or rare-gas atoms the refractive index was 6 to 9% too high, partly because their relaxed cells are denser than the measured ones."}, "notes": ["Local fields, which are strong in a molecule or a molecular ion, would lower the index most along its bonds, and can halve the birefringence, though they hardly changed a carbonate's.", "The onsets rest on HSE06's gap, which is too narrow in such crystals, and leave out excitons, which lower a real edge and so take back much of that error, or reverse it. In our two tests, that gap lay 0.3 and 0.4 eV above the measured edge of absorption.", "Coordinates of k are in the reciprocal axes of the conventional cell.", "The remaining notes are on the crystal's structure and ground state.", "In a crystal of molecules, the gap in r²SCAN+rVV10 was typically 35 to 45% narrower than by G₀W₀ in our tests."], "structure": {"cell": {"a": 5.741, "b": 8.686, "c": 12.201, "alpha": 100.1, "beta": 103.27, "gamma": 104.79}, "sites": [["C", "2i", 0.0263, 0.2645, 0.1308], ["C", "2i", 0.0461, 0.4478, 0.4581], ["C", "2i", 0.0646, 0.6968, 0.9732], ["C", "2i", 0.079, 0.1854, 0.7473], ["C", "2i", 0.0925, 0.7352, 0.5659], ["C", "2i", 0.1382, 0.8049, 0.8104], ["C", "2i", 0.166, 0.0664, 0.6912], ["C", "2i", 0.1916, 0.3511, 0.7575], ["C", "2i", 0.3221, 0.7296, 0.02], ["C", "2i", 0.3681, 0.1153, 0.6461], ["C", "2i", 0.3967, 0.8361, 0.8568], ["C", "2i", 0.3885, 0.3989, 0.7095], ["C", "2i", 0.4768, 0.2812, 0.6544], ["C", "2i", 0.4871, 0.7996, 0.9618], ["H", "2i", 0.0187, 0.4857, 0.3763], ["H", "2i", 0.0492, 0.7798, 0.4873], ["H", "2i", 0.0659, 0.3589, 0.9827], ["H", "2i", 0.0799, 0.8531, 0.2189], ["H", "2i", 0.1241, 0.4433, 0.8011], ["H", "2i", 0.2257, 0.2872, 0.1675], ["H", "2i", 0.2486, 0.4705, 0.493], ["H", "2i", 0.2968, 0.7587, 0.5953], ["H", "2i", 0.3121, 0.1711, -0.0001], ["H", "2i", 0.395, 0.7018, 0.1019], ["H", "2i", 0.372, 0.6823, 0.3839], ["H", "2i", 0.441, 0.0251, 0.6041], ["H", "2i", 0.4698, 0.5275, 0.7128], ["H", "2i", 0.5269, 0.8894, 0.8115], ["P", "2i", -0.0018, 0.1468, 0.3236], ["O", "2i", 0.2753, 0.1789, 0.3444]], "relaxed_in": "r²SCAN+rVV10", "starting_structure": "a measured one from the Crystallography Open Database"}, "values": {"refractive_index_at_long_wavelengths": 1.78, "electronic_permittivity": 3.17, "refractive_index_at_589_nm": 1.82, "refractive_index_at_589_nm_by_polarisation": {"at 44° from c": 1.73, "at 36° from b": 1.8, "at 47° from a": 1.93}, "birefringence_at_long_wavelengths": 0.175, "birefringence_at_589_nm": 0.195, "abbe_number": 26, "onset_of_direct_absorption_at_1_per_μm_eV": 5.07, "onset_above_band_gap_eV": 0.01, "onset_of_direct_absorption_at_10_per_μm_eV": 5.21, "direct_absorption_at_589_nm_per_μm": 0, "efficiency_of_an_ideal_solar_cell_0.5_μm_thick_by_direct_absorption_percent": 0.0}, "ground_state": {"method": "r²SCAN+rVV10", "program": "dft", "energy_above_hull_meV_per_atom": 129, "magnetic_order": "none"}, "notes_on_the_results": {"notes": ["Every transition is moved up by 0.77 eV, which makes the least direct gap 5.07 eV, as in HSE06. That is also its band gap, to within 0.02 eV.", "The transition across r²SCAN+rVV10's least direct gap, at the zone-boundary point k = (−0.5, 0.5, 0.5), is forbidden or nearly so: its Kane energy 2|p|²/m is under 0.01 eV. The first transition at that point whose mean Kane energy is 1 eV or more lies 0.13 eV higher.", "Some polarisation reaches 1 per μm at 5.07 eV, and at 5.19 eV all of them do, a spread of 0.12 eV. The first polarisation lies at 9° from b and the last at 18° from c, 87° apart.", "Up to 12 eV, the mean ε₂, smoothed by 0.1 eV, has a peak of 7.0 at 5.9 eV.", "The remaining notes are on the crystal's structure and ground state.", "Its volume ends 6% smaller than in the measured structure from which it began. The calculation leaves out thermal and zero-point expansion."]}, "run_times": {"this_property": ["HSE06 single point with band energies (60 atoms, 12 k-points, bands at 7 k-points): 27 s on 16 vCPUs (AMD EPYC).", "r²SCAN+rVV10 single point with independent-particle optics (60 atoms, 30 k-points, 220 bands, k·p interpolation between the k-points): 28 s on 16 vCPUs (AMD EPYC).", "r²SCAN+rVV10 single point with independent-particle optics (60 atoms, 30 k-points, 1 k-point for the optics, 89 empty bands): 29 s on 16 vCPUs (AMD EPYC).", "Together these used 22 vCPU-minutes."]}}